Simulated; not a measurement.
{"formula": "Pd12CuIn3", "space_group": "P4/mmm", "property": "plasma frequency and Fermi velocity", "method": {"name": "r²SCAN", "program": "The DFT code and BoltzTraP2 26.3.1", "known_error": "In our tests on 28 metals, its plasma frequencies missed the measured ones by 13% in the median and were mostly too high, most of all in the magnets Fe and FeSn, at 1.7 and 2.6 times the measured."}, "notes": ["BoltzTraP2 interpolated the bands from 3655 irreducible k-points. The sums over the Fermi surface are at 300 K, without spin–orbit coupling. The plasma frequency is Drude's, unscreened. All electrons are taken to have one mean free path λ, which isn't calculated. Correlations that make electrons heavier are left out."], "values": {"plasma_frequency_eV": 3.85, "rms_fermi_velocity_1e5_m_per_s": 3.75, "resistivity_times_mean_free_path_1e-16_ohm_m2": 15.6, "lowest_plasma_frequency_eV": 3.35, "highest_plasma_frequency_eV": 4.07, "resistivity_times_mean_free_path_along_best_axis_1e-16_ohm_m2": 13.5, "resistivity_times_mean_free_path_along_worst_axis_1e-16_ohm_m2": 22.6}, "structure": {"cell": {"a": 4.002, "c": 15.508}, "sites": [["Pd", "1a", 0, 0, 0], ["Pd", "1b", 0, 0, 0.5], ["Pd", "2g", 0, 0, 0.2424], ["Pd", "4i", 0, 0.5, 0.1163], ["Pd", "4i", 0, 0.5, 0.3712], ["Cu", "1c", 0.5, 0.5, 0], ["In", "1d", 0.5, 0.5, 0.5], ["In", "2h", 0.5, 0.5, 0.244]], "relaxed_in": "r²SCAN", "starting_structure": "a calculated one from the Alexandria database"}, "ground_state": {"method": "r²SCAN", "program": "dft", "energy_above_hull_meV_per_atom": 34, "magnetic_order": "none"}, "notes_on_the_results": {"notes": ["The plasma frequency is 4.07 eV in the ab plane and 3.35 along c, with a root mean square of 3.85. On their own k-mesh, these sums have 0.63 states per eV and atom at the Fermi level.", "The resistivity times λ is 13.5 × 10⁻¹⁶ Ω m² in the ab plane and 22.6 along c, with a harmonic mean of 15.6."]}, "run_times": {"this_property": ["r²SCAN single point with band energies, 19 runs (16 atoms, 196 k-points): from 13 s (bands at 44 k-points) to 2.2 min (bands at 320 k-points) on 16 vCPUs, summing to 14 min.", "BoltzTraP2, band interpolation and Boltzmann transport, 5 runs (16 atoms): from 5 s (12 bands, 90 irreducible k-points) to 21 s (14 bands, 1,377 irreducible k-points) on 4 vCPUs (AMD EPYC), summing to 49 s.", "BoltzTraP2, band interpolation and Boltzmann transport (16 atoms, 14 bands, 3,655 irreducible k-points): 86 s on 32 vCPUs (AMD EPYC).", "Together these used 4.6 vCPU-hours."]}}